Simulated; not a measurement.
{"formula": "YIrSi2", "space_group": "Immm", "property": "relaxed structure and formation energy", "method": {"name": "r²SCAN", "program": "our DFT code", "known_error": "On alloys and other crystals with few anions or none in our tests, it missed measured formation enthalpies by 0.05 eV per atom and volumes by 1.5% on average. Its competing phases and elements may have used any of our builds. Put on one zero, their energies agreed within 0.13 meV per atom in nine of ten, but about one magnetic run in fifty ended in another state."}, "notes": ["A learned potential took the relaxation's first steps, and DFT finished it. No distortion of lower symmetry was looked for, except any that an order of spins or orbitals brings, so the crystal may be unstable against one.", "The values with spin–orbit coupling rest on a further run, with no atom moved. All the others leave it out.", "The hull is built from a list of measured and predicted phases of these elements, in the same method. Most of those were relaxed by a learned potential and then loosely by DFT, which in a few left the potential's cell as it was.", "In our tests the cohesive energies of 22 transition metals missed by 0.4 eV per atom on average, and a compound carries its elements' errors in proportion.", "The states at the Fermi level are averaged over about 0.1 eV.", "A label such as Y1 counts that element's sites, in the structure's order.", "The formation energy is relative to hcp Y (ferromagnetic in r²SCAN, unlike the real metal; the moments lower that metal by about 40 meV per Y atom), fcc Ir and diamond Si."], "values": {"formation_energy_eV_per_atom": -1.014, "energy_above_hull_meV_per_atom": 18, "cohesive_energy_eV_per_atom": 6.16, "band_gap_eV": 0.0, "states_at_fermi_level_per_eV_per_atom": 0.33, "unenhanced_sommerfeld_coefficient_mJ_per_K2_per_mol_of_atoms": 0.77, "density_g_per_cm3": 7.91, "volume_Å3_per_atom": 17.7, "magnetic_order": "none", "formation_energy_with_spin_orbit_eV_per_atom": -1.01, "band_gap_with_spin_orbit_eV": 0.0, "states_at_fermi_level_with_spin_orbit_per_eV_per_atom": 0.34, "dimensions_of_bonding": 3, "is_polar": false, "nearest_neighbours_Å": {"Si–Si": 2.37, "Ir–Si": 2.38, "Y–Si": 2.88, "Y–Ir": 3.1}, "neighbours": {"Y1": "4 Ir at 3.10 Å and 10 Si (4 at 3.19 and 6 at 3.28 Å)", "Y2": "8 Si (4 at 2.88, 2 at 2.93 and 2 at 2.97 Å) and 6 Ir at 3.16 Å [1 more Si at 3.41 Å]", "Ir": "5 Si at 2.38 to 2.56 Å and 5 Y (2 at 3.10 and 3 at 3.16 Å)", "Si1": "2 Ir at 2.38 Å, 1 Si at 2.44 Å and 4 Y at 3.28 Å [4 more Si at 3.15 Å]", "Si2": "1 Si at 2.37 Å, 2 Ir at 2.44 Å and 6 Y (2 at 2.93 and 4 at 3.19 Å)", "Si3": "3 Ir (2 at 2.40 and 1 at 2.56 Å), 1 Si at 2.66 Å and 4 Y (2 at 2.88, 1 at 2.97 and 1 at 3.28 Å) [4 more Si at 3.07 to 3.15 Å]"}, "shortest_distances_of_other_pairs_Å": {"Y–Y": 3.86, "Ir–Ir": 3.9}, "lowest_mixture_of_other_formulas": [{"formula": "Y2Ir3Si5", "space_group": "Ibam", "share_of_atoms": 0.625, "formation_energy_eV_per_atom": -1.048, "structure_is_from": "the Materials Project"}, {"formula": "Y2IrSi3", "space_group": "P6_3/mmc", "share_of_atoms": 0.375, "formation_energy_eV_per_atom": -1.006, "structure_is_by_analogy": true}], "energy_above_that_mixture_meV_per_atom": 18}, "structure": {"cell": {"a": 4.182, "b": 8.602, "c": 15.744}, "sites": [["Y", "4g", 0, 0.2431, 0], ["Y", "4i", 0, 0, 0.2058], ["Ir", "8l", 0, 0.2474, 0.3545], ["Si", "4i", 0, 0, 0.4226], ["Si", "4j", 0.5, 0, 0.0752], ["Si", "8l", 0, 0.3452, 0.201]], "relaxed_in": "r²SCAN", "before_relaxation": {"source": "a calculated one, made by putting other elements into a structure from the Materials Project or the Crystallography Open Database and relaxing it with the learned potential PET-OMat", "space_group": "Immm", "cell": {"a": 4.197, "b": 8.637, "c": 15.752}, "sites": [["Y", "4g", 0, 0.2429, 0], ["Y", "4i", 0, 0, 0.2055], ["Ir", "8l", 0, 0.2481, 0.3545], ["Si", "4i", 0, 0, 0.4239], ["Si", "4j", 0.5, 0, 0.0753], ["Si", "8l", 0, 0.3463, 0.2]]}}, "notes_on_the_results": {"notes": ["An estimate puts this formula's other structure higher. It rests on a stored DFT result in ABINIT's r²SCAN, shifted by a fit to the scale of our DFT code's r²SCAN. Only the shift depends on a structure that a learned potential relaxed. The nearest is in space group Cmcm, and is estimated to lie about 5 meV per atom higher.", "The relaxed crystal is itself among the listed phases, one built by analogy with a form of YIrGe₂.", "No lower state came from starting with parallel or opposed spins."]}, "run_times": {"relaxation_and_ground_state": ["The learned potential PET-MAD, first guess at the structure, which DFT may not use (16 atoms): 19 s on 4 vCPUs (Intel Xeon).", "Our DFT code, r²SCAN single point, 3 runs (16 atoms): from 13 s (135 k-points, light settings) to 17 s (40 k-points, spin-polarised) on 4 vCPUs (AMD EPYC), summing to 45 s.", "Our DFT code, r²SCAN single point, 9 runs: from 8 s (16 atoms, 135 k-points, spin-polarised, light settings) to 30 s (32 atoms, 80 k-points, spin-polarised, light settings) on 16 vCPUs (AMD EPYC), summing to 2.2 min.", "Our DFT code, r²SCAN relaxation (16 atoms, 135 k-points, 6 steps): 13 s on 16 vCPUs (AMD EPYC).", "Our DFT code, r²SCAN single point with band energies (16 atoms, 192 k-points, bands at 176 k-points): 21 s on 16 vCPUs (AMD EPYC).", "Our DFT code, r²SCAN single point with density of states (16 atoms, 80 k-points, 640-point k-mesh for the density of states): 12 s on 16 vCPUs (Intel Xeon).", "Our DFT code, r²SCAN+SOC single point with density of states (16 atoms, 80 k-points, 640-point k-mesh for the density of states): 41 s on 16 vCPUs (AMD EPYC).", "Together these used 63 vCPU-minutes."]}}